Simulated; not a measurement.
{"property": "adsorption energy", "adsorbate": "HfCl4", "adsorbate_name": "hafnium tetrachloride", "adsorbate_formula": "Cl4Hf", "surface": "bare C54-TiSi₂(001)", "series": ["Adsorption of compounds of Hf on bare C54-TiSi₂(001), changing the ligands", "Adsorption of the compounds MCl4 on bare C54-TiSi₂(001), changing the central atom M", "Adsorption of HfCl4 on bare silicides and aluminides, changing the compound"], "definition": "The energy of the slab with one adsorbate, less those of the relaxed clean slab and the free adsorbate, so that a negative one means binding. It has no zero-point, thermal or spin–orbit term.", "method": "Plane-wave PAW DFT, with a dipole correction and Gaussian smearing of 0.2 eV, extrapolated to none. r²SCAN+rVV10 relaxed the slabs at a cutoff of 570 eV with a shifted 2×2 mesh, and their energies are single points with a Γ-centred 3×3 mesh. rev-vdW-DF2, vdW-DF2 and optB88-vdW each relaxed the lowest structure and its references again, with no search of its own (so a looser form may be lower in it) and with the slab scaled to its own lattice, at 510 eV (570 for vdW-DF2 and optB88-vdW). The free adsorbate is in a box, at Γ with 0.01 eV of smearing. The DFT code's cutoffs are the middle of a smooth edge, and its single points have its search for lower electronic states. The slab's runs have no spin.", "slab": "The slab was cut from the bulk crystal, with 4 atomic layers. The lowest 2 are held at the bulk's places. Its cell has 32 Ti and 64 Si, and one adsorbate on one side, which is 0.64 per nm².", "search": "The learned potential PET-MAD with D3 and another learned potential proposed poses from 208 starts and 48 further moves. DFT took a few steps in 10 trials, and went on to relax 4. The search was for the whole molecule, and didn't look for its reactions, whose products may lie much lower. Starts were put in contact, so a barrier may lie between the gas and a structure here.", "known_errors": "This sort of face wasn't checked against measurements. On others r²SCAN+rVV10 mostly bound small adsorbates too strongly, with mean errors of 23% for atoms, radicals and CO on bare metals, 31% for other molecules there and 41% on bare conducting compounds. Against the RPA on its own structures, on Cu, Ru, Mo and TiN, r²SCAN+rVV10 bound molecules more strongly by 0.42 eV on average (44%, in 38 cases), and atoms and radicals by 0.45 eV (12%, in 17). rev-vdW-DF2 did so by 21% and 13%. In 70 random cases, two searches that were at least as thorough as this one differed by over 0.05 eV in five (by up to 1.2 eV, or about 50%), and in a sixth only one of them found a minimum with the molecule whole. So a lower structure is missed in a few per cent or more. In 25 cases, 1.3 to 2 times the area moved the energy by 0.02 eV on average (1%), and 0.19 at most. On ten metallic faces two more held layers moved CO's and O's energies by 0.06 eV on average (2%), and by 0.13 at most.", "notes": ["This four-layer slab takes a slight (2×1) distortion, which is calculated and not a measured one.", "The energies here count from a higher, metastable form."], "doubts": ["Some of these results are doubtful; see the notes after them."], "adsorption_energy_eV": {"r²SCAN+rVV10": -3.5, "rev-vdW-DF2": -3.35, "vdW-DF2": null, "optB88-vdW": -3.37}, "why_null": {"vdW-DF2": "The slab doesn't keep its form in that functional, where atoms of the clean one moved by up to 1.0 Å."}, "agreement": "The 3 functionals agree on the sign. They span 0.15 eV, or 4% of r²SCAN+rVV10's value.", "in_r²SCAN+rVV10": {"geometry": {"about": "A bond here is a distance within 0.4 Å of the sum of two covalent radii, or 0.3 Å with H.", "binding": "Its Hf is bonded to 2 Si and 2 Ti of the surface; 3 of its Cl are each bonded to 1 Ti of the surface.", "bonds_to_the_surface": {"adsorbate Hf (which had bonds to 4 Cl) to surface Si": {"ang": [2.61, 2.63], "bond_index_ICOBI": [0.54, 0.7]}, "adsorbate Cl (which had bonds to 1 Hf) to surface Ti": {"ang": [2.44, 2.45, 2.59], "bond_index_ICOBI": [0.44, 0.43, 0.36]}, "adsorbate Hf (which had bonds to 4 Cl) to surface Ti": {"ang": [3.19, 3.19], "bond_index_ICOBI": [0.25, 0.27]}}, "height_of_its_lowest_Hf_over_the_outermost_Si_and_Ti_ang": 2.24, "its_most_changed_bonds_free_and_adsorbed_ang": {"Hf–Cl": [[2.3, 2.735], [2.3, 2.503], [2.3, 2.494], [2.3, 2.385]]}, "largest_move_in_the_slab_but_for_H_ang": {"Si": 0.35}, "shortest_distance_to_its_periodic_images_ang": 8.15}, "parts_of_the_energy_eV": {"straining_the_slab": 0.52, "straining_the_adsorbate": 3.39, "joining_the_two_in_those_shapes": -7.41}, "rVV10's_term_within_the_whole_eV": -0.6, "bader_charges_e": {"net_on_the_adsorbate's_atoms": -0.85, "at_its_closest_bonds_before_and_after": {"surface Si": [-0.58, -0.71], "adsorbate Hf (which had bonds to 4 Cl)": [2.39, 1.93], "adsorbate Cl (which had bonds to 1 Hf)": [-0.6, -0.7], "surface Ti": [1.23, 1.34]}}, "dipole_of_the_free_adsorbate_debye": 0.01, "work_function_clean_and_covered_eV": [3.84, 4.55], "d_band_centre_of_the_clean_site_from_the_fermi_level_eV": {"Ti": 0.96}, "vibrations": {"about": "Harmonic and unscaled. The slab is fixed but for atoms bonded to the adsorbate (unless 6.5 or more times as heavy as their partner), so some modes are partly the slab's. The zero-point change is with all of it fixed. The adsorbed list has only modes with over 12% of their kinetic energy on the adsorbate, so it may lack the Hf–Si and Hf–Ti stretching against the surface, in which mostly the slab's lighter atom moves. Modes against the surface are rough, and those under 100 cm⁻¹ aren't listed.", "free_per_cm": [398, 396, 396, 383, 103, 103, 103, 103, 103], "adsorbed_per_cm": [323, 314, 309, 303, 255, 248, 247, 229, 197, 184, 179, 171, 155, 150, 140, 135, 125, 115, 109], "change_of_zero_point_energy_on_adsorption_eV": 0.02}, "other_relaxed_structures": [{"binding": "Its Hf is bonded to 2 Si and 2 Ti of the surface; 4 of its Cl are each bonded to 1 Ti of the surface.", "closest_bonds": ["adsorbate Hf (which had bonds to 4 Cl) to surface Si, 2.56 Å", "adsorbate Hf (which had bonds to 4 Cl) to surface Si, 2.56 Å"], "energy_from_the_same_zero_eV": -3.5}, {"binding": "Its Hf is bonded to 2 Si and 1 Ti of the surface; 3 of its Cl are each bonded to 1 Ti of the surface.", "closest_bonds": ["adsorbate Hf (which had bonds to 4 Cl) to surface Si, 2.64 Å", "adsorbate Cl (which had bonds to 1 Hf) to surface Ti, 2.44 Å"], "energy_from_the_same_zero_eV": -3.3}], "structure": {"about": "In Å, from the slab's nearest atom, with z along the outward normal.", "cell_ang": [[12.547, 0.0, 0.0], [-1.763, 12.492, 0.0], [0.0, 0.0, 27.0]], "adsorbate": ["Hf -0.63 -2.27 2.15", "Cl -0.24 0.18 2.42", "Cl -3.27 -1.58 2.36", "Cl -1.38 -4.64 2.42", "Cl 1.29 -2.71 3.50"], "nearest_atoms_of_the_slab": ["Ti 0.00 0.00 0.00", "Ti -0.96 -4.60 0.00", "Ti -4.43 -1.48 0.04", "Si -1.70 -2.11 -0.22", "Si 0.91 -2.58 0.04", "Si -2.76 0.73 -0.20", "Si -3.67 -3.95 -0.19", "Si -0.83 2.54 -0.11", "Si -2.65 -6.92 -0.16", "Si -0.08 -7.12 -0.11", "Si 1.73 2.33 -0.13"]}}, "as_the_other_functionals_relaxed_it": {"rev-vdW-DF2": {"lattice_longer_by_percent": 0.6, "bond_from_its_Hf_to_Si_ang": 2.62}, "optB88-vdW": {"lattice_longer_by_percent": 1.0, "bond_from_its_Hf_to_Si_ang": 2.63}}, "orbital_levels_from_the_vacuum_eV": {"about": "An empty level within 1.2 eV of the vacuum is left out.", "r²SCAN+rVV10": {"free_adsorbate": {"highest_filled": -8.66, "lowest_empty": -2.77}}}, "notes_on_the_results": {"doubts": ["In rev-vdW-DF2 an atom of the slab far from the adsorbate moved by 0.3 Å, so that value may depend on the size of the cell, and compare two forms of the slab.", "It counts as whole, but has 1 Hf–Cl bond stretched by over 18%, and so has gone part of the way to a reaction."]}, "runs_below": "They are those on the slab with its adsorbate, and any that ran out of memory. The references' had like inputs, and are left out with their warnings. The first steps were stopped after six on purpose, which the DFT code can call a failure.", "run_times": ["relaxations with a learned potential, and not DFT (101 atoms): 21 s on one shared H100.", "search for poses with the learned potential PET-MAD-S 1.6.0 and D3 (101 atoms): 1,045 s on 16 vCPUs (AMD EPYC).", "r²SCAN+rVV10 first steps from several poses in the DFT code, 3 runs (101 atoms): 566 to 1,003 s each on 8 vCPUs (AMD EPYC).", "r²SCAN+rVV10 relaxation (101 atoms): 580 s on 8 vCPUs (AMD EPYC).", "r²SCAN+rVV10 forces at displaced structures, for vibrations, in the DFT code (101 atoms): 4,748 s on 8 vCPUs (AMD EPYC).", "r²SCAN+rVV10 single point, 3 runs (101 atoms): 238 to 402 s each on 16 vCPUs (AMD EPYC).", "rev-vdW-DF2 relaxation (101 atoms): 477 s on 8 vCPUs (AMD EPYC).", "rev-vdW-DF2 single point (101 atoms): 84 s on 16 vCPUs (AMD EPYC).", "vdW-DF2 relaxation (101 atoms): 617 s on 8 vCPUs (AMD EPYC).", "vdW-DF2 single point (101 atoms): 85 s on 16 vCPUs (AMD EPYC).", "optB88-vdW relaxation (101 atoms): 323 s on 8 vCPUs (AMD EPYC).", "optB88-vdW single point (101 atoms): 102 s on 16 vCPUs (AMD EPYC)."]}